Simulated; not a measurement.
{"formula": "KFe2PdBr8", "space_group": "Cm", "property": "band gap", "method": {"name": "HSE06, without phonons or spin–orbit coupling", "program": "dft", "known_error": "In our tests on 44 magnetic insulators of 3d metals, HSE06 missed the measured gap, mostly an edge of absorption, by 0.7 eV on average, and was usually too wide."}, "notes": ["The least direct gap is taken within one spin.", "HSE06's band edges were sought on its k-mesh, at points where the ground state's bands lie at or near their edges, and where its own levels pointed to a narrower gap. So a place that symmetry doesn't fix is usually taken from those bands, and is only rough.", "Coordinates of k are in the reciprocal axes of the conventional cell.", "The remaining notes are on the crystal's structure and ground state.", "r²SCAN+U+rVV10 can choose the wrong magnetic order, or give one to a crystal that really has none.", "With a U, an order of the d orbitals can distort a crystal far more than it really does."], "structure": {"cell": {"a": 10.621, "b": 7.455, "c": 9.216, "beta": 96.94}, "sites": [["K", "2a", 0, 0, 0], ["Fe", "2a", 0.3631, 0, 0.7228], ["Fe", "2a", 0.6059, 0, 0.292], ["Pd", "2a", 0.9935, 0, 0.508], ["Br", "2a", 0.2339, 0, 0.4867], ["Br", "2a", 0.3079, 0, 0.9666], ["Br", "2a", 0.6863, 0, 0.0676], ["Br", "2a", 0.7474, 0, 0.5093], ["Br", "4b", 0.0185, 0.2462, 0.7117], ["Br", "4b", 0.4679, 0.2524, 0.2975]], "relaxed_in": "r²SCAN+U+rVV10 (U = 2.5 eV on Fe)", "starting_structure": "a calculated one from the Alexandria database"}, "values": {"band_gap_eV": 1.41, "gap_type": "indirect, but nearly direct", "valence_top_at": "near k = (0.07, 0.47, 0.49)", "conduction_bottom_at": "zone-boundary point k = (1, 0, −0.5)", "least_direct_gap_eV": 1.42, "least_direct_gap_at": "near k = (0, 0.6, 0.5)", "sizes_of_the_largest_moments_within_atomic_spheres_μB": {"Fe": 3.88, "Pd": 1.08, "Br": 0.14}}, "ground_state": {"method": "r²SCAN+U+rVV10", "program": "dft", "energy_above_hull_meV_per_atom": 96, "band_gap_eV": 0.73, "magnetic_order": "ferrimagnetic"}, "notes_on_the_results": {"notes": ["Both edges belong to the minority spin.", "The remaining notes are on the crystal's structure and ground state.", "The crystal's relaxation began in space group C2/m with 12 atoms in the primitive cell, and didn't keep that symmetry."]}, "run_times": {"this_property": ["HSE06 single point with band energies (12 atoms, 24 k-points, bands at 5 k-points, spin-polarised): 2.9 min on 16 vCPUs (Intel Xeon)."]}}